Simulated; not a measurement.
{"formula": "VSb2", "space_group": "I4/mcm", "property": "electron–phonon coupling and superconductivity", "method": {"name": "An attempt at harmonic phonons and their coupling to the electrons by linear response in r²SCAN, without spin–orbit coupling, and then at the isotropic Eliashberg equations, with an assumed μ* of 0.13, the conventional value (arXiv:cond-mat/9604124), which we take at the phonons' root mean square energy", "program": "dft", "known_error": "In our tests on 39 superconductors it gave 0.3 to 5.5 times the measured transition temperature, and typically 1.3 times, on 20 its λ was typically 1.5 times the value inferred from experiment, and a few metals that hardly superconduct, or don't, got transitions of up to 12 K."}, "notes": ["Spin fluctuations are left out, and if they are strong here they would lower the transition, or remove it.", "In our test, V and two compounds of Ni got three to five times their measured transitions, and other crystals that are rich in V, Cr or Ni may too.", "The remaining notes are on the crystal's structure and ground state.", "A real form can lie above another if it is made at high pressure or temperature. DFT can also misrank two forms, as r²SCAN puts rutile above anatase, and hcp Co above bcc.", "r²SCAN can give a metal moments that are too large, or that the real one lacks, and can choose the wrong order.", "r²SCAN's large moments on V made several metals' volumes over 5% too large in our tests."], "caution": "Some of these results are doubtful; see the notes after them.", "values": {"electron_phonon_coupling_lambda": null, "superconducting_temperature_K": null}, "structure": {"cell": {"a": 6.542, "c": 5.999}, "sites": [["V", "4a", 0, 0, 0.25], ["Sb", "8h", 0.1546, 0.6546, 0]], "relaxed_in": "r²SCAN", "starting_structure": "a measured one from the Crystallography Open Database"}, "ground_state": {"method": "r²SCAN", "program": "dft", "energy_above_hull_meV_per_atom": 105, "magnetic_order": "antiferromagnetic"}, "notes_on_the_results": {"notes": ["No value is given. The ground state has moments, which a run in PBEsol didn't keep, and this calculation is of the crystal without them.", "The run's numbers follow all the same. They may be far off.", "The DFT code relaxed the crystal again in r²SCAN, where its volume is 6.3% smaller and its cell's proportions change by 8%. Linear response gave its harmonic phonons and their coupling to the electrons, on a mesh that stands for a supercell 11 Å wide. The electrons' smearing of 0.4 eV, with which the phonons were calculated, can hide a weak charge-density wave. For the sums over the Fermi surface, the phonons and their coupling were interpolated onto a much denser mesh.", "Coupling: λ = 0.53, with 0.74 states per eV per atom at r²SCAN's Fermi level. The density of states is averaged over much less than 0.1 eV, and a mean over that range differs from it. The phonons that couple have a logarithmic mean of 16.5 meV and a root mean square of 19.3 meV, so λ⟨ω²⟩ = 197 meV². That product goes inversely as the mass of the atoms that move, so it weighs light atoms most, and compares the strength of scattering only between crystals of like masses. The highest phonon is 31.7 meV.", "Phonons under 15.9 meV give half of λ. By wavevector, the 40% of the zone that couples most strongly gives half. The three lowest of the 18 branches give 18%. By the atoms that move, V gives 0.22 and Sb gives 0.31.", "Transition: the isotropic Eliashberg equations give 1.6 K with an assumed repulsion of μ* = 0.13 at the phonons' root mean square energy, 2.6 K with 0.10 and 0.88 K with 0.16. McMillan's formula gives 1.8 K, and Allen and Dynes's 1.9 K.", "The anisotropic equations, which let the gap vary over the Fermi surface as it can in a clean crystal, and follow the density of states away from the Fermi level, give 2.0 K. At a quarter of that temperature, the middle 90% of the states at the Fermi level have gaps of 0.18 to 0.37 meV, a spread of 65% of their mean.", "The coupling makes the electrons 1 + λ = 1.53 times as heavy, and with that their heat capacity over the temperature is γ = 8.01 mJ/(mol K²) per formula unit. The bands alone give a plasma energy of E = 3.4 eV and a Fermi speed of v = 0.35 × 10⁶ m/s, in the mean over directions. Without defects, the London penetration depth is then ħc√(1 + λ)/E = 72 nm. Mitrović's fit gives a superconducting gap of Δ = 0.245 meV for the isotropic transition, and so a coherence length of ħv/(πΔ(1 + λ)) = 193 nm.", "With an eighth of the points on the mesh for the Fermi surface, λ comes out 1% lower, and the transition within 0.1 K. The full mesh's density of states is within 3% of the converged one. The phonons' own mesh wasn't refined. At q = (0.5, 0, 0.5) in the reciprocal axes of the cell that is given, where a distortion would double the primitive cell, the phonons are merely interpolated, so an instability there could be missed.", "The remaining notes are on the crystal's structure and ground state.", "Its volume ends 6% larger and its cell's c ends 6% longer than in the measured structure from which it began, which is beyond the usual error.", "Another structure of this formula, one built by analogy with a form of CrSb₂, in space group Pnnm, lies 50 meV per atom below the crystal."]}, "run_times": {"this_property": ["r²SCAN single point, 2 runs (6 atoms): 4 s (4×4×4 k-mesh) and 9 s (9×9×9 k-mesh) on 4 vCPUs (Intel Xeon).", "r²SCAN relaxation, 2 runs (6 atoms, 7×7×7 k-mesh): 12 s (6 steps) and 12 s (2 steps) on 4 vCPUs (Intel Xeon).", "r²SCAN DFPT electron–phonon coupling with its ground state, Boltzmann resistivity and Eliashberg equations (6 atoms, 432 k-points, 16-point q-mesh, 8,192-point fine k- and q-mesh): 51 min on 60 vCPUs (Intel Xeon).", "Together these used 51 vCPU-hours."]}}